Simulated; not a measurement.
{"formula": "GaCrSbO6", "space_group": "P4_2nm", "property": "altermagnetism and spin splitting", "method": {"name": "r²SCAN+U (U = 1 eV on Cr)", "program": "dft", "known_error": "Its classing of a given order agreed with a second analysis for all 137 antiferromagnets in our tests, so it is as sure as the calculated order and structure."}, "notes": ["These values belong to the calculated collinear order, which may well not be the real one, and another order would have others.", "The values leave out spin–orbit coupling.", "The remaining notes are on the crystal's structure and ground state.", "r²SCAN+U can choose the wrong magnetic order, or give one to a crystal that really has none."], "caution": "The crystal's structure or ground state is in some doubt; see the notes after the results.", "structure": {"cell": {"a": 4.528, "c": 9.055}, "sites": [["Ga", "2a", 0, 0, 0], ["Cr", "2a", 0, 0, 0.3319], ["Sb", "2a", 0, 0, 0.6651], ["O", "4c", 0.1921, 0.1921, 0.1686], ["O", "4c", 0.1942, 0.1942, 0.4945], ["O", "4c", 0.2029, 0.2029, 0.8325]], "relaxed_in": "r²SCAN+U (U = 1 eV on Cr)", "starting_structure": "a calculated one from the Alexandria database"}, "values": {"is_altermagnet": false, "largest_spin_moment_within_a_sphere_μB": 1.75, "best_other_order_less_best_altermagnet_meV_per_magnetic_atom": -6.7}, "ground_state": {"method": "r²SCAN+U", "program": "dft", "energy_above_hull_meV_per_atom": 27, "magnetic_order": "antiferromagnetic", "kind_of_order_is_decided_in_this_method": false}, "notes_on_the_results": {"notes": ["In the calculated order, spins are opposed in all of the Cr–Cr pairs at 4.53 Å and in half at 5.54 Å. The real crystal's pattern can be another.", "It isn't an altermagnet, since a translation takes one spin's atoms to the other's, which makes the two spins' bands the same at every k-point. Of the orders that were searched, the best altermagnet lies 6.7 meV per Cr higher. That compares the best order of each sort on the structure and k-points of the search's rougher runs, and so leaves out what each gains by relaxing.", "The remaining notes are on the crystal's structure and ground state.", "The magnetic order is undecided, since the lowest states are too close to rank with confidence.", "The gap depends on the order: in r²SCAN+U and on the same k-points, another state, with a net moment of 2.0 μB per formula unit, has a gap that is 0.29 eV narrower.", "In our tests on oxides of tetravalent or pentavalent Cr, so narrow a gap in r²SCAN with a U was typically a quarter of HSE06's. So it may be several times too narrow, though the only one that we could set against measurement was too wide."]}}